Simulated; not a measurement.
{"formula": "La2SiO5", "space_group": "C2/c", "property": "point defect", "of": {"defect": "La vacancy", "site": ["La", "8f", 0.0253, 0.1383, 0.4294]}, "method": {"name": "r²SCAN supercell at one k-point, searched from several starting structures in PBEsol, corrected for its size, and set against HSE06's band edges", "program": "VASP 6.6.1, with our DFT code for the band edges and the permittivity, and pydefect 0.10.1 for the correction"}, "notes": ["Only the nearest neighbours are listed, so longer bonds may be left out.", "The remaining notes are on the crystal's structure and ground state.", "The gap in r²SCAN is typically 20 to 30% too narrow, by our tests."], "caution": "Some of these results are doubtful; see the notes after them.", "structure": {"cell": {"a": 11.433, "b": 11.853, "c": 11.655, "beta": 98.8}, "sites": [["La", "8f", 0.0253, 0.1383, 0.4294], ["La", "8f", 0.1411, 0.3571, 0.9302], ["La", "8f", 0.1915, 0.3327, 0.2575], ["Si", "4e", 0, 0.8725, 0.25], ["Si", "8f", 0.1683, 0.4023, 0.5595], ["O", "4e", 0, 0.248, 0.25], ["O", "8f", 0.0217, 0.0514, 0.637], ["O", "8f", 0.0595, 0.3123, 0.5389], ["O", "8f", 0.1155, 0.2077, 0.7898], ["O", "8f", 0.1293, 0.4818, 0.1197], ["O", "8f", 0.1659, 0.22, 0.0767], ["O", "8f", 0.2047, 0.4439, 0.4344], ["O", "8f", 0.2159, 0.1567, 0.3661]], "relaxed_in": "r²SCAN", "starting_structure": "a calculated one from the Materials Project"}, "values": {"stable_charges": null, "transition_levels": null, "formation_energy_with_fermi_level_at_valence_band_top_eV": null, "formation_energy_with_fermi_level_in_mid_gap_eV": null}, "ground_state": {"method": "r²SCAN", "program": "our DFT code", "energy_above_hull_meV_per_atom": 76, "magnetic_order": "none"}, "notes_on_the_results": {"notes": ["Charges from +3 to −3 were calculated, in a supercell of 96 atoms whose images lie 11.4 Å apart. There, at one mean-value k-point, away from Γ, VASP relaxed 58 defect structures with PBEsol, and then, with r²SCAN, the best at each charge that the defect held. A relaxation stops, often at its first step in the second functional, once it is predicted to gain under 4 meV more in the first or 8 meV in the second, and that gain is counted. One that runs out of steps may have up to 50 meV left. The size correction (after Kumagai and Oba) uses a static permittivity of 11.6 to 15.0 by axis. Of three sites it is on the one that is lowest at a charge of −3, by 0.13 and 0.96 eV in PBEsol. Its other charges were started only there, and on another site its levels may differ.", "The band edges are HSE06's, by our DFT code, 5.6 eV apart. Aligned by the mean electrostatic potential, HSE06's valence-band top lies 0.71 eV below r²SCAN's, and its conduction-band bottom 0.34 eV above r²SCAN's, whose gap is 4.51 eV with the supercell's settings. Unless it is said below, a deep level stays put while those edges move, so its depth changes by that edge's shift.", "The defect's levels aren't settled, since at a charge of +1, −1 and −2 a run didn't finish or didn't settle.", "The study goes on without counting those runs of the defect, so none of the numbers below is settled. As the Fermi level rises through the gap, the defect's charge goes from +2 to +1, then −1, then −3. (+2/+1) lies 1.20 eV above the valence-band top and 4.37 eV below the conduction-band bottom. (+1/−1) lies 1.62 eV above the valence-band top and 3.95 eV below the conduction-band bottom. It takes more than one electron at once (negative U), and there the charge 0 lies 1.19 eV higher. (−1/−3) lies 1.84 eV above the valence-band top and 3.73 eV below the conduction-band bottom. It takes more than one electron at once (negative U), and there the charge −2 lies 0.35 eV higher.", "At a charge of −3, one O atom nearby moves 1.3 Å away from the site, and then has 1 Si at 1.60 Å and 1 La at 2.30 Å, while 2 other O atoms move 0.9 Å. At a charge of −1, one O atom nearby moves 1.2 Å, and then has 1 O at 1.49 Å, while 3 other O atoms move 0.6 to 1.0 Å away from the site. At a charge of +1, one O atom nearby moves 2.8 Å, into the empty site, and then has 2 O at 1.45 to 1.49 Å. At a charge of +2, with one unpaired electron and 94% of the atoms' spin on three O, one O atom nearby moves 2.9 Å, into the empty site, and then has 2 O at 1.36 Å.", "Formation energy, not settled: 1.81 eV with the Fermi level in mid-gap (2.05 eV at the valence-band top and −6.54 eV at the conduction-band bottom), under the conditions of growth that favour the defect most, with a chemical potential, counted from the element at 0 K, of −7.70 eV for La, in equilibrium with O₂ gas at 1000 K and 1 bar, solid La₄SiO₈ (structure by analogy) and solid La₂Si₂O₇ from the Materials Project. Under the conditions that favour it least, it costs 5.69 eV more. Where the energy is below zero, the defect would form until it had moved the Fermi level. These energies put the crystal 42 meV per atom above its competing phases of other formulas, so it is taken as level with them, which narrows the chemical potentials' range or fixes them.", "At a charge of −1 the defect can capture an electron from the conduction-band bottom, which frees 3.38 eV. Its luminescence isn't settled, since its levels aren't, so these numbers are only for information. The atoms then move, by 11.9 amu^½ Å in mass-weighted distance, and give 3.66 eV to phonons, which is more than that, so it gives off no light. Of that relaxation, 0.27 eV is the correction for the cell's size, mostly for the ions' polarisation beyond it. The motion and its forces are only those within the cell. By the forces that set off that motion, the phonons' mean energy is 30 meV, and so the Huang–Rhys factor is 124. The two states' parabolas cross 0.01 eV up, which is the classical barrier to capture without light. Any error in HSE06's gap passes into these energies. This capture is at the level (−1/−2), 2.19 eV above the valence-band top and 3.38 eV below the conduction-band bottom. That isn't among the levels above, since the state at a charge of −2 misses being stable by 0.35 eV where it comes nearest. In that state, with one unpaired electron and 65% of the atoms' spin on one O, one O atom nearby moves 1.4 Å away from the site, and then has 1 Si at 1.61 Å and 1 La at 2.30 Å, while 2 other O atoms move 1.0 Å.", "At a charge of +2, +1, 0, −1 and −2 at least one starting structure didn't settle, or rearranged the whole cell, and is left out. At a charge of −1 or above, the vacancy's holes can bond the anions around it in many ways. So further starting structures brought those anions together, or moved one towards the empty site. The most promising new structures, if any, were also relaxed in r²SCAN, and count where it finds them clearly lower. A still lower one isn't ruled out. Much of the conduction-band bottom lies on La, whose 4f levels r²SCAN misplaces, so the defect's levels are less sure than usual.", "The remaining notes are on the crystal's structure and ground state.", "The crystal lies 76 meV per atom above another structure of this formula, one from the Materials Project in space group P2_1/c."], "on_the_method": {"known_error": "This sort of defect wasn't checked systematically, but donors' levels deeper than 0.1 eV were 0.4 eV from measured ones on average, and anion vacancies' 0.6 eV; formation energies were 0.5 eV off for Schottky and Frenkel pairs, nearly all in halides, and a like calculation of neutral oxygen vacancies was 0.8 eV off."}}, "run_times": {"this_property": ["Our DFT code, r²SCAN single point (48 atoms, 16 k-points): 11 s on 16 vCPUs (AMD EPYC).", "Our DFT code, HSE06 single point (48 atoms, 8 k-points): 3.7 min on 32 vCPUs (AMD EPYC).", "Our DFT code, r²SCAN single point with band energies (48 atoms, 30 k-points, bands at 4 k-points): 18 s on 16 vCPUs (AMD EPYC).", "Our DFT code, r²SCAN DFPT Γ-point phonons, permittivity and Born charges with their ground state (48 atoms, 16 k-points, further k-points of its own for the field's response): 2.8 min on 16 vCPUs (AMD EPYC).", "pydefect, finite-size charge corrections, 43 runs: 2 to 3 s each on 4 vCPUs (AMD EPYC), summing to 1.9 min.", "Its runs, timed or not, include those on the perfect crystal, and any on an element, but not those behind its hull of competing phases."]}}